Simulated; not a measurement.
{"formula": "KSbCl4", "space_group": "C2/c", "property": "refractive index and optical absorption", "method": {"name": "r²SCAN+rVV10 by independent particles, moved to HSE06's gap, without excitons, local fields, phonons or spin–orbit coupling", "program": "dft", "known_error": "In our tests on 54 crystals with direct gaps over 1.2 eV, it missed the refractive index measured below the gap by 3% on average, while Abbe numbers were about a quarter too high, and absorption near the edge was often only half the measured."}, "notes": ["Local fields, which are strong in a molecule or a molecular ion, would lower the index most along its bonds, and can halve the birefringence. If p, d or f levels of Sb form a band edge, spin–orbit coupling mixes them, which can brighten a weak or forbidden transition, though not one that parity forbids, and can shrink the spread between polarisations.", "The onsets share the error of HSE06's gap. In our tests on 31 oxides and halides of Zn, Cd, Ga, In, Ge, Sn or Sb, HSE06's gap was nearly always narrower than the measured one, by 0.55 eV on average.", "Coordinates of k are in the reciprocal axes of the conventional cell.", "The remaining notes are on the crystal's structure and ground state.", "The gap of a halide in r²SCAN+rVV10 is typically 25 to 35% too narrow, by our tests."], "caution": "The crystal's structure or ground state is in some doubt; see the notes after the results.", "values": {"refractive_index_at_long_wavelengths": 1.9, "electronic_permittivity": 3.59, "refractive_index_at_589_nm": 1.96, "refractive_index_at_589_nm_by_polarisation": {"along b": 1.86, "nearly perpendicular to the ab plane": 1.95, "at 5° from a": 2.06}, "birefringence_at_long_wavelengths": 0.168, "birefringence_at_589_nm": 0.202, "abbe_number": 19, "onset_of_direct_absorption_at_1_per_μm_eV": 4.01, "onset_above_band_gap_eV": 0.48, "onset_of_direct_absorption_at_10_per_μm_eV": 4.15, "direct_absorption_at_589_nm_per_μm": 0, "efficiency_of_an_ideal_solar_cell_0.5_μm_thick_by_direct_absorption_percent": 0.1}, "structure": {"cell": {"a": 8.919, "b": 13.855, "c": 6.447, "beta": 117.79}, "sites": [["K", "4e", 0, 0.1193, 0.25], ["Sb", "4e", 0, 0.4387, 0.25], ["Cl", "8f", 0.2794, 0.4292, 0.2103], ["Cl", "8f", 0.1087, 0.3208, 0.5586]], "relaxed_in": "r²SCAN+rVV10", "starting_structure": "a calculated one from the Alexandria database"}, "ground_state": {"method": "r²SCAN+rVV10", "program": "dft", "energy_above_hull_meV_per_atom": 25, "magnetic_order": "none"}, "notes_on_the_results": {"notes": ["Every transition is moved up by 0.56 eV, which makes the least direct gap 3.53 eV, as in HSE06. That is also its band gap.", "The transition across r²SCAN+rVV10's least direct gap, at a point near k = (0.51, 0, 0.1), is forbidden or nearly so: its Kane energy 2|p|²/m is under 0.01 eV. The first transition at that point whose mean Kane energy is 1 eV or more lies 0.50 eV higher.", "Direct absorption that is under 1 per μm, but can still matter in a thick piece, begins at the least direct gap of 3.53 eV.", "Some polarisation reaches 1 per μm at 3.99 eV, and at 4.21 eV all of them do, a spread of 0.22 eV. The first polarisation lies at 9° from c and the last at 42° from a, 85° apart.", "Up to 11 eV, the mean ε₂, smoothed by 0.1 eV, has 5 peaks, of which the lowest in energy and the most prominent are 1.5 at 4.4 eV, 4.7 at 5.5 eV, 4.8 at 6.0 eV and 3.8 at 7.2 eV.", "The remaining notes are on the crystal's structure and ground state.", "The crystal's relaxation moved far from the starting structure."]}, "run_times": {"this_property": ["HSE06 single point with band energies (12 atoms, 36 k-points, bands at 6 k-points): 16 s on 16 vCPUs (AMD EPYC).", "r²SCAN+rVV10 single point with independent-particle optics (12 atoms, 48 k-points, 115 bands, k·p interpolation between the k-points): 62 s on 4 vCPUs (Intel Xeon).", "r²SCAN+rVV10 single point with independent-particle optics (12 atoms, 48 k-points, 1 k-point for the optics, 27 empty bands): 35 s on 4 vCPUs (Intel Xeon).", "Together these used 11 vCPU-minutes."]}}